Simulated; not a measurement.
{"formula": "LaInWO6", "space_group": "P-31c", "property": "Bader charges", "method": {"name": "r²SCAN, with Bader's analysis of the density", "program": "our DFT code", "known_error": "In our tests on over 100 crystals, our DFT code's and VASP's mean charges of an element differed by 0.01 e in the median, and by about 0.3 e at most, in perchlorates, where our DFT code's match a calculation with all the electrons."}, "notes": ["A Bader charge is not an oxidation state: in a salt it's usually smaller, and in an alloy it also counts how the atoms share the space.", "Our own script averages the atoms' charges, and gives any maximum of the density on a bond between two like atoms of a non-metal or metalloid to those atoms.", "The values leave out spin–orbit coupling.", "The remaining notes are on the crystal's structure and ground state.", "In a wide-gap oxide of Ti, V, Nb, Ta, Mo or W, the gap in r²SCAN is typically 0 to 15% below the measured edge of absorption, by our tests."], "structure": {"cell": {"a": 5.408, "c": 10.158}, "sites": [["La", "2b", 0, 0, 0], ["In", "2c", "1/3", "2/3", 0.25], ["W", "2d", "2/3", "1/3", 0.25], ["O", "12i", 0.0318, 0.3835, 0.6419]], "relaxed_in": "r²SCAN", "starting_structure": "a calculated one from the Alexandria database"}, "values": {"mean_charges_e": {"La": 2.3, "In": 2.0, "W": 3.16, "O": -1.25}, "mean_basin_volumes_Å3": {"La": 19.5, "In": 11.6, "W": 8.6, "O": 14.8}}, "ground_state": {"method": "r²SCAN", "program": "our DFT code", "energy_above_hull_meV_per_atom": 97, "magnetic_order": "none"}, "run_times": {"this_property": ["Our DFT code, r²SCAN single point with Bader charges (18 atoms, 196 k-points): 24 s on 4 vCPUs (AMD EPYC)."]}}